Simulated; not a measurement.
{"title": "Co-reactant's ligand exchange, on α-cristobalite SiO₂(101) with 4.9 single silanols per nm²: first SiMeCl₃ binds at O–H and loses Cl as HCl; and in this step NH₃ replaces the grafted group's Cl with NH₂, releasing HCl", "sort": "co-reactant's ligand exchange", "process": "Steps of this sort occur in a co-reactant's half-cycle of atomic layer deposition. These molecules and this surface are one of many combinations that were calculated for comparison, and need not be a working process.", "equation": "O–SiMeCl₂* + NH₃ → O–SiMeCl(NH₂)* + HCl", "notation": "A star marks what is bound to the surface. The atoms before a grafted atom count the surface's hydrogens that its ligands have taken, and it may be bonded to more. Me is methyl.", "surface": "α-cristobalite SiO₂(101) with 4.9 single silanols per nm², carrying the product of O–H* + SiMeCl₃ → O–SiMeCl₂* + HCl. Its Si atom is bonded to one O of the face's own", "molecules": ["SiMeCl₃, trichloro(methyl)silane", "NH₃, ammonia", "HCl, hydrogen chloride"], "series": [{"series": "on several surfaces: first SiMeCl₃ binds at X–H and loses Cl as HCl; and in this step NH₃ replaces the grafted group's Cl with NH₂, releasing HCl", "what_changes": "the surface", "here": "α-cristobalite SiO₂(101) with 4.9 single silanols per nm²"}, {"series": "on α-cristobalite SiO₂(101) with 4.9 single silanols per nm²: first SiMeL₃ binds at O–H and loses L as HL; and in this step NH₃ replaces the grafted group's L with NH₂, releasing HL", "what_changes": "the ligand L", "here": "Cl"}, {"series": "on α-cristobalite SiO₂(101) with 4.9 single silanols per nm²: first a precursor of Si binds at O–H and loses Cl as HCl; and in this step NH₃ replaces the grafted group's Cl with NH₂, releasing HCl", "what_changes": "the rest of the precursor", "here": "SiMeCl₃"}, {"series": "on α-cristobalite SiO₂(101) with 4.9 single silanols per nm²: first SiMeCl₃ binds at O–H and loses Cl as HCl; and in this step HY replaces the grafted group's Cl with Y, releasing HCl", "what_changes": "the molecule HY", "here": "NH₃"}], "method": {"slab": "The slab was cut from the bulk crystal, with two sheets of tetrahedra. Its lowest layers are held at the bulk's places, and their cut bonds are capped with H. Its top was annealed with the learned potential PET-MAD-S 1.6, and r²SCAN+rVV10 then chose among several forms. The cell has r²SCAN+rVV10's own lattice constants. For this record DFT relaxed all but the 40 held atoms of the slab's 118 (Si₃₃CH₁₈O₆₄Cl₂), in a periodic cell of 12.86 by 12.86 Å at 99° (1.63 nm²) that is 25 Å high. Any DFT that went into making the slab beforehand, as for its lattice constants, was done in our DFT code, another plane-wave PAW code.", "dft": "Plane-wave PAW DFT in VASP 6.6.1, with a cutoff of 500 eV, the Γ point alone, Gaussian smearing of 0.01 eV and a dipole correction. Each gas is one molecule in a box, at the same cutoff. The PAW datasets are VASP's C_GW_new, Cl_h, H_GW, N_GW_new, O_GW_new and Si, whose projectors are applied in real space on slabs. Structures were converged on r²SCAN+rVV10's own forces, to 0.03 eV/Å unless a doubt says otherwise, by our optimiser, in which a learned potential only chooses the next point. Each energy is then a single point from a fresh start, with its total moment held at a whole number. Where a closed shell on a slab had orbitals that polarise easily, or a narrow gap, a start with opposed moments was tried too, and a triplet if that won, if the gap was narrow or, in r²SCAN+rVV10, if one atom had filled and empty levels close together. A molecule with a small gap was tried at other total moments. Other methods began from r²SCAN+rVV10's moments, and on a slab kept an open shell's total. The lowest state is given, and that search can miss a lower one. The values in HSE06-D3(BJ), rev-vdW-DF2 and RPBE are such single points on r²SCAN+rVV10's structures, and not those methods' own minima or saddles. RPBE has no dispersion term, so can put a state that dispersion binds, as it does a large adsorbed molecule, far too high. Short launches in RPBE start each run, seed its spins, and print the charges of r²SCAN+rVV10's orbitals, which they then hold still. Their energies and forces, of which VASP can warn, aren't used.", "search": "Paths were searched with the potential PET-MAD (PET-MAD-S 1.6, learned from r²SCAN without spin), with D3(BJ) added. From 6 choices of reacting atoms it relaxed 212 poses with the bonds half made, tried to climb from 34 of them to saddles, and drove the bonds from 20 other starts, and found 13 paths, repeats included. The choices were of these sorts: at the grafted Si, with the molecule's hydrogen going straight to the Cl; at the grafted Si, with the molecule's proton passed on by an OH bonded to one Si. A second learned potential made 184 further searches for saddles and relaxed 200 poses of the adsorbed gas. 8 of the lowest paths were then tried in DFT. The record gives one that runs downhill from the gas if there is one, and otherwise the lowest, preferring those without side reactions. Each saddle has a negative curvature in DFT, and was followed down on both sides. A lower path, or another reaction altogether, may exist. Any barrier between the gas and the path's start wasn't searched for in DFT.", "clusters": "A value “on a cluster” is the slab's in HSE06-D3(BJ), plus the named method's less HSE06-D3(BJ)'s on CH11Cl2NO2Si2, which is cut from each structure around the reacting atoms, with H on its 4 cut bonds. A gas is its own cluster. Those runs are PySCF's, all-electron and scalar-relativistic (X2C), with density fitting and no counterpoise correction. The functionals are in x2c-TZVPPall with added diffuse functions, and the VV10 and rVV10 terms are evaluated on densities that were converged without them. CCSD(T) is on restricted Hartree–Fock orbitals in x2c-TZVPPall, with a frozen core, and without the empty natural orbitals that MP2 and HSE06 hardly fill. MP2 adds those orbitals and the step to x2c-QZVPPall with diffuse functions, without extrapolating. Whatever the cluster leaves out, such as most of a molecule's binding by dispersion, stays the hybrid's. As a test of the cut, the change from r²SCAN+rVV10 to HSE06-D3(BJ) in the barrier differs by 0.01 eV between cluster and slab, or 1% of that value. In six other cases, ωB97M-V's values on a cluster lay a mean 0.07 eV (6%) from its values on the whole slab in our DFT code, mostly binding more, and 0.19 eV (25%) for one adsorption.", "zero_point_terms": "They are harmonic, from the vibrations of 15 atoms at and around the reacting bonds, with all the others held. Each is for r²SCAN+rVV10's own states, and needn't suit a method whose value is between others. DFT's are from central differences of 0.03 Å, which soften the turning of an X–H, so that a free H₂'s or HF's reads up to about 200i cm⁻¹. "}, "known_errors": ["This sort of step missed our check against measurements. Against 4 measured apparent activation energies, of silanes with silica's OH and of water with Al–CH₃, with zero-point terms added, r²SCAN+rVV10 was off by 0.27 eV on average (31% of their mean size), and too low in 2. On the same structures the error was 0.26 eV (30%) in HSE06-D3(BJ), 0.28 eV (33%) in rev-vdW-DF2, 0.48 eV (56%) in RPBE. Of 5 differences over 0.3 eV between those cases, r²SCAN+rVV10 had the right sign in 3, and was off by 0.45 eV (55%) on average. One reference was measured in supercritical CO₂, and one is our slope through two measured rates. No barrier of a metal precursor, or on a nitride, was checked. As a rough test of energies, one molecule's ligand exchanges in r²SCAN+rVV10 released this share of a whole cycle's measured heat, which includes the film's condensation: 72% for Al₂O₃. These checks, and any counts of repeated searches, are from calculations in our DFT code, another code. On our DFT code's structures for 81 cases, VASP's barriers and energies differed from that code's by a mean 0.016 eV in r²SCAN+rVV10 (1.4% of their mean size), by 0.009 eV or less in HSE06-D3(BJ) and RPBE (under 1%), and by 0.031 eV in rev-vdW-DF2 (3%). In the 38 quickest of 64 cases that were repeated whole, r²SCAN+rVV10's values differed by a median 0.013 eV (1%). But three of those searches ended with another path or site, and had values up to fourfold, or 1.5 eV, apart.", "In 97 random steps of this kind, searched with one potential, a second search with twice the tries found a path more than 0.1 eV lower, or one with no barrier, in 16, where barriers averaged 0.9 eV. Three slower ones hadn't ended, and neither search can find a mechanism that wasn't among its routes.", "In our DFT code, a finer k-mesh moved barriers and reaction energies by under 0.01 eV on average (under 1%), and by 0.17 eV at most.", "Energies are electronic ones, extrapolated to no smearing, with no zero-point, thermal or entropy terms and no spin–orbit coupling. They hold for this slab and coverage, and the slab's size wasn't varied for this case."], "reacting_bonds": {"site_and_mechanism": "at the grafted Si, with the molecule's proton passed on by an OH bonded to one Si", "bonds_to_form": ["Si112–N119", "H120–O104", "H108–Cl118"], "bonds_to_break": ["N119–H120", "O104–H108", "Si112–Cl118"]}, "outcome": "Two saddles were found on the path. The path's largest rise is from the adsorbed complex to the products apart.", "values": [{"quantity": "barrier", "definition": "The energy of saddle 1 less that of the adsorbed complex. It's the path's largest rise from a minimum to a later saddle. The path itself starts 0.19 eV above the latter, and no barrier between those two was calculated. In CCSD(T) on a cluster and ωB97M-V on a cluster, another of the path's saddles or minima gives a larger value, which is the one given.", "eV": {"r²SCAN+rVV10": 0.7, "CCSD(T) on a cluster": 0.79, "HSE06-D3(BJ)": 0.75, "rev-vdW-DF2": 0.7, "RPBE": 1.01, "ωB97M-V on a cluster": 0.77}, "agreement": "The slab's 3 methods with dispersion span 0.05 eV, or 7% of r²SCAN+rVV10's value.", "zero_point_term_to_add_eV": {"r²SCAN+rVV10": 0.07}}, {"quantity": "saddle's energy from the gas", "definition": "The energy of saddle 1 less that of the reactants apart. It's negative where the saddle lies below the gas's level. In CCSD(T) on a cluster and ωB97M-V on a cluster, another of the path's saddles or minima gives a larger value, which is the one given.", "eV": {"r²SCAN+rVV10": -0.04, "CCSD(T) on a cluster": 0.14, "HSE06-D3(BJ)": 0.03, "rev-vdW-DF2": -0.04, "RPBE": 0.62, "ωB97M-V on a cluster": 0.12}, "agreement": "The slab's 3 methods with dispersion lie on both sides of zero, and span 0.07 eV. RPBE, without dispersion, has the opposite sign to r²SCAN+rVV10. CCSD(T) on a cluster has the opposite sign to r²SCAN+rVV10. ωB97M-V on a cluster has the opposite sign to r²SCAN+rVV10.", "zero_point_term_to_add_eV": {"r²SCAN+rVV10": 0.16}}, {"quantity": "reverse barrier, out of an earlier well", "definition": "The energy of saddle 1 less that of intermediate 1. It's the largest such rise on the way back from the path's end. Intermediate 1 comes before the step's own change is complete, and from the path's end back to it the largest rise is only 0.15 eV in r²SCAN+rVV10.", "eV": {"r²SCAN+rVV10": 0.48, "CCSD(T) on a cluster": 0.46, "HSE06-D3(BJ)": 0.5, "rev-vdW-DF2": 0.44, "RPBE": 0.63, "ωB97M-V on a cluster": 0.44}, "agreement": "The slab's 3 methods with dispersion span 0.06 eV, or 12% of r²SCAN+rVV10's value.", "zero_point_term_to_add_eV": {"r²SCAN+rVV10": 0.05}}, {"quantity": "largest rise", "definition": "Each method's own largest rise from one state to a later one, between the reactants and the products, among the states that it calculated. In r²SCAN+rVV10 it's from the adsorbed complex to the products apart.", "eV": {"r²SCAN+rVV10": 0.89, "CCSD(T) on a cluster": 0.81, "HSE06-D3(BJ)": 0.9, "rev-vdW-DF2": 0.88, "RPBE": 1.01, "ωB97M-V on a cluster": 0.84}, "agreement": "The slab's 3 methods with dispersion span 0.02 eV, or 2% of r²SCAN+rVV10's value.", "zero_point_term_to_add_eV": {"r²SCAN+rVV10": -0.14}}, {"quantity": "adsorption energy", "definition": "The energy of the adsorbed complex less that of the reactants apart. It's negative where the gas binds, before it reacts. Only places near the reacting sites were searched.", "eV": {"r²SCAN+rVV10": -0.74, "CCSD(T) on a cluster": -0.65, "HSE06-D3(BJ)": -0.72, "rev-vdW-DF2": -0.74, "RPBE": -0.4, "ωB97M-V on a cluster": -0.66}, "agreement": "The slab's 3 methods with dispersion agree on the sign, and span 0.02 eV, or 3% of r²SCAN+rVV10's value. RPBE, without dispersion, has the same sign as r²SCAN+rVV10.", "zero_point_term_to_add_eV": {"r²SCAN+rVV10": 0.09}}, {"quantity": "reaction energy", "definition": "The energy of the products apart less that of the reactants apart. It's negative where the step releases energy. The surface after was relaxed from this path's end, and may not be in its lowest form.", "eV": {"r²SCAN+rVV10": 0.15, "CCSD(T) on a cluster": 0.15, "HSE06-D3(BJ)": 0.18, "rev-vdW-DF2": 0.14, "RPBE": 0.27, "ωB97M-V on a cluster": 0.18}, "agreement": "The slab's 3 methods with dispersion agree on the sign, and span 0.04 eV, or 27% of r²SCAN+rVV10's value. RPBE, without dispersion, has the same sign as r²SCAN+rVV10.", "zero_point_term_to_add_eV": {"r²SCAN+rVV10": -0.05}}, {"quantity": "reaction energy to the lowest product found", "definition": "The same equation's energy, to the lowest product of a separate search over sites and conformers, which a learned potential proposed and DFT relaxed. No path to that product was calculated. This case's series take this value. Its route or site, before it relaxed: at the grafted Si, with the molecule's proton passed on by an OH bonded to one Si. In it O105 is bonded to H120 and Si82; Si112 is bonded to O98, N119, C113 and Cl117; N119 is bonded to H122, H121 and Si112; H120 is bonded to O105.", "eV": {"r²SCAN+rVV10": 0.09, "HSE06-D3(BJ)": 0.14, "rev-vdW-DF2": 0.09, "RPBE": 0.23}, "agreement": "The slab's 3 methods with dispersion agree on the sign, and span 0.05 eV. RPBE, without dispersion, has the same sign as r²SCAN+rVV10."}, {"quantity": "reaction energy before anything leaves", "definition": "The energy of the path's end less that of the reactants apart.", "eV": {"r²SCAN+rVV10": -0.31, "CCSD(T) on a cluster": -0.23, "HSE06-D3(BJ)": -0.28, "rev-vdW-DF2": -0.3, "RPBE": 0.17, "ωB97M-V on a cluster": -0.21}, "agreement": "The slab's 3 methods with dispersion agree on the sign, and span 0.03 eV, or 10% of r²SCAN+rVV10's value. RPBE, without dispersion, has the opposite sign to r²SCAN+rVV10.", "zero_point_term_to_add_eV": {"r²SCAN+rVV10": 0.01}}, {"quantity": "desorption energy of what leaves", "definition": "The energy of the products apart less that of the path's end. It includes the surface's relaxation afterwards, and no barrier to it was searched for.", "eV": {"r²SCAN+rVV10": 0.46, "CCSD(T) on a cluster": 0.38, "HSE06-D3(BJ)": 0.46, "rev-vdW-DF2": 0.44, "RPBE": 0.1, "ωB97M-V on a cluster": 0.39}, "agreement": "The slab's 3 methods with dispersion agree on the sign, and span 0.02 eV, or 4% of r²SCAN+rVV10's value. RPBE, without dispersion, has the same sign as r²SCAN+rVV10.", "zero_point_term_to_add_eV": {"r²SCAN+rVV10": -0.06}}], "rate_constants": {"about": "log₁₀ of rates in s⁻¹ over one saddle at one site, by harmonic transition-state theory. Each takes its method's energies, and r²SCAN+rVV10's quantum vibrations of the atoms that the zero-point terms cover, with those under 50 cm⁻¹ raised to that. The spread is that of the methods with dispersion. It isn't the whole error, since tunnelling, other paths, anharmonic motion and the other atoms' entropy are left out. None is given where a barrier is too low for the theory, or from a molecule that the method binds by under 3kT. They haven't been checked against measurements, and aren't rates of growth or etching.", "tables": [{"of": "From the gas over saddle 1. It's for a free site and an ideal gas at 1 Torr, and holds while adsorbed molecules mostly desorb again. None is given where they would mostly fill the site. In ωB97M-V on a cluster another saddle or minimum gives a larger rise, so there the step is probably slower. The products lie above this saddle, so the whole step can be far slower.", "rates": [{"celsius": 100, "log10_per_second": {"r²SCAN+rVV10": -0.1, "CCSD(T) on a cluster": -2.3, "HSE06-D3(BJ)": -1.0, "rev-vdW-DF2": -0.1, "RPBE": -8.9, "ωB97M-V on a cluster": -1.7}, "spread_in_decades": 2.2}, {"celsius": 200, "log10_per_second": {"r²SCAN+rVV10": 0.1, "CCSD(T) on a cluster": -1.7, "HSE06-D3(BJ)": -0.6, "rev-vdW-DF2": 0.1, "RPBE": -6.9, "ωB97M-V on a cluster": -1.1}, "spread_in_decades": 1.8}, {"celsius": 300, "log10_per_second": {"r²SCAN+rVV10": 0.2, "CCSD(T) on a cluster": -1.2, "HSE06-D3(BJ)": -0.4, "rev-vdW-DF2": 0.2, "RPBE": -5.5, "ωB97M-V on a cluster": -0.8}, "spread_in_decades": 1.4}, {"celsius": 400, "log10_per_second": {"r²SCAN+rVV10": 0.3, "CCSD(T) on a cluster": -0.9, "HSE06-D3(BJ)": -0.2, "rev-vdW-DF2": 0.3, "RPBE": -4.6, "ωB97M-V on a cluster": -0.6}, "spread_in_decades": 1.2}]}, {"of": "From the adsorbed complex over saddle 1. The molecule can desorb instead, so this doesn't rank gases by how readily they react. In ωB97M-V on a cluster another saddle or minimum gives a larger rise, so there the step is probably slower. The products lie above this saddle, so the whole step can be far slower.", "rates": [{"celsius": 100, "log10_per_second": {"r²SCAN+rVV10": 0.7, "CCSD(T) on a cluster": -0.4, "HSE06-D3(BJ)": 0.1, "rev-vdW-DF2": 0.7, "RPBE": -3.5, "ωB97M-V on a cluster": 0.3}, "spread_in_decades": 1.1}, {"celsius": 200, "log10_per_second": {"r²SCAN+rVV10": 2.8, "CCSD(T) on a cluster": 1.9, "HSE06-D3(BJ)": 2.3, "rev-vdW-DF2": 2.8, "RPBE": -0.5, "ωB97M-V on a cluster": 2.4}, "spread_in_decades": 0.9}, {"celsius": 300, "log10_per_second": {"r²SCAN+rVV10": 4.2, "CCSD(T) on a cluster": 3.4, "HSE06-D3(BJ)": 3.7, "rev-vdW-DF2": 4.2, "RPBE": 1.4, "ωB97M-V on a cluster": 3.9}, "spread_in_decades": 0.8}, {"celsius": 400, "log10_per_second": {"r²SCAN+rVV10": 5.1, "CCSD(T) on a cluster": 4.5, "HSE06-D3(BJ)": 4.7, "rev-vdW-DF2": 5.1, "RPBE": 2.8, "ωB97M-V on a cluster": 4.8}, "spread_in_decades": 0.6}]}, {"of": "Backwards from intermediate 1 over saddle 1.", "rates": [{"celsius": 100, "log10_per_second": {"r²SCAN+rVV10": 4.8, "CCSD(T) on a cluster": 5.1, "HSE06-D3(BJ)": 4.6, "rev-vdW-DF2": 5.4, "RPBE": 2.8, "ωB97M-V on a cluster": 5.4}, "spread_in_decades": 0.8}, {"celsius": 200, "log10_per_second": {"r²SCAN+rVV10": 6.4, "CCSD(T) on a cluster": 6.6, "HSE06-D3(BJ)": 6.2, "rev-vdW-DF2": 6.9, "RPBE": 4.8, "ωB97M-V on a cluster": 6.8}, "spread_in_decades": 0.7}, {"celsius": 300, "log10_per_second": {"r²SCAN+rVV10": 7.4, "CCSD(T) on a cluster": 7.6, "HSE06-D3(BJ)": 7.2, "rev-vdW-DF2": 7.8, "RPBE": null, "ωB97M-V on a cluster": 7.7}, "spread_in_decades": 0.6}, {"celsius": 400, "log10_per_second": {"r²SCAN+rVV10": 8.1, "CCSD(T) on a cluster": 8.2, "HSE06-D3(BJ)": 8.0, "rev-vdW-DF2": 8.4, "RPBE": null, "ωB97M-V on a cluster": 8.4}, "spread_in_decades": 0.4}]}]}, "notes": ["Where two minima follow each other on the path, the saddle between them wasn't located. They can differ in conformation or in bonding.", "HSE06-D3(BJ)'s exact exchange is on VASP's coarser grid (PRECFOCK = Fast). "], "states": {"about": "All of these are r²SCAN+rVV10's, unless a key names another method. An atom's number is its place in the cell, and a bonded neighbour is any atom within about 1.3 times the sum of the covalent radii, which at a saddle can be a mere contact. Energies count from the surface before the step, with any arriving gas far away. An imaginary wavenumber is from DFT's curvature along a direction that the optimiser's model gave, so its size is roughly a lower limit. Stiff vibrations are the harmonic ones above 1300 cm⁻¹, of the atoms around the reacting bonds alone. A slab's gap and edges are those of the whole thin slab at its k-points, surface states and underside included, so they aren't the material's own. Where a molecule has no bound empty level, its LUMO is a state of its box. The dipole is the whole cell's, and is positive where its positive end is on top. Bader's charges are from VASP's smooth valence density, in basins that critic2 found, and in tests lay up to 0.23 e from those of our DFT code (about 6% of Si's, and 10% of H's). ", "in_order": [{"state": "the surface before the step", "is": "a minimum", "lengths_Å": {"H108–Cl118": 2.49, "O104–H108": 0.96, "Si112–Cl118": 2.08}, "stiff_vibrations_per_cm": [1429, 1435, 3024, 3104, 3130, 3762], "bonded_neighbours_Å": {"O104": "H108 0.96, Si81 1.63", "H108": "O104 0.96", "Si112": "O98 1.61, C113 1.83, Cl117 2.03, Cl118 2.08", "Cl118": "Si112 2.08"}, "bader_charges_e": {"O104": -1.47, "H108": 0.66, "Si112": 2.95, "Cl118": -0.75}, "gap_eV": {"r²SCAN+rVV10": 6.59, "HSE06-D3(BJ)": 7.64}, "band_edges_from_the_vacuum_eV": {"r²SCAN+rVV10": {"highest_filled": -7.94, "lowest_empty": -1.35}, "HSE06-D3(BJ)": {"highest_filled": -8.87, "lowest_empty": -1.22}}, "dipole_e_Å": 0.12}, {"state": "the arriving gas", "is": "a molecule of NH₃", "lengths_Å": {"N119–H120": 1.01}, "stiff_vibrations_per_cm": [1663, 1665, 3449, 3570, 3574], "bonded_neighbours_Å": {"N119": "H121 1.01, H120 1.01, H122 1.01", "H120": "N119 1.01"}, "bader_charges_e": {"N119": -1.23, "H120": 0.41}, "homo_lumo_gap_eV": {"r²SCAN+rVV10": 6.21, "HSE06-D3(BJ)": 6.75}}, {"state": "the adsorbed complex", "is": "a minimum off the path, the lowest that was found with the gas whole, which may lie at another site", "energy_eV": -0.74, "lengths_Å": {"N119–H120": 1.02, "N119–H108": 1.64, "H120–O106": 2.24}, "bonded_neighbours_Å": {"O106": "H110 0.96, Si83 1.62", "H108": "O104 1.02", "N119": "H122 1.01, H121 1.02, H120 1.02", "H120": "N119 1.02"}, "bader_charges_e": {"O106": -1.48, "H108": 0.67, "N119": -1.28, "H120": 0.47, "sum over the atoms from the gas": 0.08}, "gap_eV": {"r²SCAN+rVV10": 6.24, "HSE06-D3(BJ)": 7.18}, "dipole_e_Å": 0.23}, {"state": "the path's start", "is": "a minimum", "energy_eV": -0.55, "lengths_Å": {"Si112–N119": 2.01, "H120–O104": 1.98, "H108–Cl118": 2.59, "N119–H120": 1.03, "O104–H108": 0.97, "Si112–Cl118": 2.09}}, {"state": "saddle 1", "is": "a saddle", "energy_eV": -0.04, "lengths_Å": {"Si112–N119": 1.93, "H120–O104": 1.87, "H108–Cl118": 2.08, "N119–H120": 1.04, "O104–H108": 0.99, "Si112–Cl118": 2.49}, "angles_deg": {"H120–N119–Si112": 110, "Cl118–Si112–N119": 77, "N119–H120–O104": 161, "H108–O104–H120": 79, "O104–H108–Cl118": 154, "Si112–Cl118–H108": 98}, "bonded_neighbours_Å": {"O104": "H108 0.99, Si81 1.63", "H108": "O104 0.99", "Si112": "O98 1.63, C113 1.87, N119 1.93, Cl117 2.08, Cl118 2.49", "Cl118": "Si112 2.49", "N119": "H121 1.02, H122 1.02, H120 1.04, Si112 1.93", "H120": "N119 1.04"}, "bader_charges_e": {"O104": -1.49, "H108": 0.67, "Si112": 2.95, "Cl118": -0.72, "N119": -1.5, "H120": 0.55}, "gap_eV": {"r²SCAN+rVV10": 5.54, "HSE06-D3(BJ)": 6.27}, "dipole_e_Å": 0.06}, {"state": "intermediate 1", "is": "a minimum", "energy_eV": -0.52, "lengths_Å": {"Si112–N119": 1.81, "H120–O104": 2.12, "H108–Cl118": 2.1, "N119–H120": 1.03, "O104–H108": 0.99, "Si112–Cl118": 3.89}, "bonded_neighbours_Å": {"O104": "H108 0.99, Si81 1.62", "H108": "O104 0.99", "Si112": "O98 1.61, N119 1.81, C113 1.83, Cl117 2.02", "Cl118": "none", "N119": "H122 1.02, H120 1.03, H121 1.11, Si112 1.81", "H120": "N119 1.03"}, "bader_charges_e": {"O104": -1.48, "H108": 0.64, "Si112": 3.0, "Cl118": -0.73, "N119": -1.56, "H120": 0.53}, "gap_eV": {"r²SCAN+rVV10": 5.41, "HSE06-D3(BJ)": 6.09}, "dipole_e_Å": 0.17}, {"state": "intermediate 2", "is": "a minimum", "energy_eV": -0.29, "lengths_Å": {"Si112–N119": 1.84, "H120–O104": 1.62, "H108–Cl118": 1.82, "N119–H120": 1.07, "O104–H108": 1.04, "Si112–Cl118": 3.84}}, {"state": "saddle 2", "is": "a saddle", "energy_eV": -0.16, "lengths_Å": {"Si112–N119": 1.78, "H120–O104": 1.18, "H108–Cl118": 1.54, "N119–H120": 1.32, "O104–H108": 1.23, "Si112–Cl118": 4.26}, "angles_deg": {"H120–N119–Si112": 115, "Cl118–Si112–N119": 69, "N119–H120–O104": 174, "H108–O104–H120": 100, "O104–H108–Cl118": 176, "Si112–Cl118–H108": 59}, "imaginary_wavenumber_per_cm": 803, "bonded_neighbours_Å": {"O104": "H120 1.18, H108 1.23, Si81 1.63", "H108": "O104 1.23, Cl118 1.54", "Si112": "O98 1.62, N119 1.78, C113 1.84, Cl117 2.03", "Cl118": "H108 1.54", "N119": "H121 1.02, H122 1.03, H120 1.32, Si112 1.78", "H120": "O104 1.18, N119 1.32"}, "bader_charges_e": {"O104": -1.44, "H108": 0.53, "Si112": 3.0, "Cl118": -0.64, "N119": -1.61, "H120": 0.62}, "gap_eV": {"r²SCAN+rVV10": 5.19, "HSE06-D3(BJ)": 6.0}, "dipole_e_Å": -0.14}, {"state": "the path's end", "is": "a minimum", "energy_eV": -0.31, "lengths_Å": {"Si112–N119": 1.73, "H120–O104": 1.01, "H108–Cl118": 1.33, "N119–H120": 1.72, "O104–H108": 1.72, "Si112–Cl118": 4.61}, "bonded_neighbours_Å": {"O104": "H120 1.01, Si81 1.62", "H108": "Cl118 1.33", "Si112": "O98 1.63, N119 1.73, C113 1.84, Cl117 2.04", "Cl118": "H108 1.33", "N119": "H121 1.01, H122 1.02, Si112 1.73", "H120": "O104 1.01"}, "bader_charges_e": {"O104": -1.51, "H108": 0.4, "Si112": 3.01, "Cl118": -0.43, "N119": -1.67, "H120": 0.7}, "gap_eV": {"r²SCAN+rVV10": 6.15, "HSE06-D3(BJ)": 7.02}, "dipole_e_Å": -0.04}, {"state": "the surface after the step", "is": "a minimum", "lengths_Å": {"Si112–N119": 1.72, "H120–O104": 0.99, "N119–H120": 1.81}, "bonded_neighbours_Å": {"O104": "H120 0.99, Si81 1.60", "Si112": "O98 1.63, N119 1.72, C113 1.84, Cl117 2.06", "N119": "H121 1.01, H122 1.02, Si112 1.72", "H120": "O104 0.99"}, "bader_charges_e": {"O104": -1.53, "Si112": 3.01, "N119": -1.67, "H120": 0.69}, "gap_eV": {"r²SCAN+rVV10": 6.01, "HSE06-D3(BJ)": 6.9}, "band_edges_from_the_vacuum_eV": {"r²SCAN+rVV10": {"highest_filled": -7.38, "lowest_empty": -1.36}, "HSE06-D3(BJ)": {"highest_filled": -8.12, "lowest_empty": -1.22}}, "dipole_e_Å": 0.11}, {"state": "the leaving gas", "is": "a molecule of HCl", "lengths_Å": {"H108–Cl118": 1.28}, "stiff_vibrations_per_cm": [2972], "bonded_neighbours_Å": {"H108": "Cl118 1.28", "Cl118": "H108 1.28"}, "bader_charges_e": {"H108": 0.29, "Cl118": -0.29}, "homo_lumo_gap_eV": {"r²SCAN+rVV10": 7.8, "HSE06-D3(BJ)": 8.31}}]}, "structures": {"about": "Positions in Å of the reacting groups and the atoms that hold them, with the vacuum along +z. The slab is periodic in its plane, so two bonded atoms may be printed a cell apart. The minima and saddles are r²SCAN+rVV10's.", "the path's start": "Si81 5.10 12.28 12.79; O98 1.32 11.22 13.81; O104 4.87 11.60 14.26; H108 4.55 12.18 14.96; Si112 1.26 10.97 15.42; C113 0.17 9.68 16.19; Cl117 -0.40 12.54 15.65; Cl118 2.54 12.15 16.59; N119 2.80 9.71 15.23; H120 3.61 10.17 14.79; H121 3.12 9.34 16.13; H122 2.58 8.91 14.64", "saddle 1": "Si81 5.10 12.29 12.79; O98 1.28 11.24 13.80; O104 4.88 11.64 14.26; H108 4.35 12.22 14.86; Si112 1.25 10.75 15.36; C113 0.41 9.08 15.39; Cl117 -0.14 11.72 16.56; Cl118 2.65 12.74 15.93; N119 2.99 9.97 15.65; H120 3.69 10.40 15.01; H121 3.34 10.15 16.59; H122 2.99 8.97 15.48", "saddle 2": "Si81 5.10 12.33 12.82; O98 1.32 11.07 13.89; O104 4.81 11.87 14.36; H108 4.37 12.83 14.98; Si112 1.62 10.36 15.32; C113 0.67 8.81 15.56; Cl117 1.23 11.67 16.81; Cl118 3.74 14.04 15.70; N119 3.38 10.08 15.35; H120 4.11 11.01 14.77; H121 3.75 10.02 16.30; H122 3.68 9.23 14.87", "the path's end": "Si81 5.11 12.29 12.83; O98 1.30 11.13 13.84; O104 4.95 11.82 14.37; H108 4.42 13.21 15.22; Si112 1.53 10.43 15.30; C113 0.33 9.06 15.56; Cl117 1.25 11.88 16.72; Cl118 3.95 14.33 15.74; N119 3.20 10.00 15.40; H120 4.26 11.14 14.67; H121 3.57 9.92 16.34; H122 3.51 9.18 14.87"}, "run_times": ["search for the lowest product with the learned potential PET-MAD and D3(BJ), 2 runs (120 to 122 atoms): 435 to 657 s each on 16 vCPUs (AMD EPYC, Intel Xeon).", "first guesses at the step's saddles with the learned potential PET-MAD and D3(BJ), 2 runs (120 to 122 atoms): 460 to 604 s each on 16 vCPUs (AMD EPYC).", "relaxations with a learned potential, and not DFT, 3 runs (118 to 122 atoms): 36 to 43 s each on one shared H100.", "checks of the proposed structures with the learned potential PET-MAD and D3(BJ), 3 runs (120 to 122 atoms): 36 to 253 s each on 8 vCPUs (AMD EPYC, Intel Xeon).", "search for the step's paths with the learned potential PET-MAD and D3(BJ) (122 atoms): 7,999 s on 16 vCPUs (Intel Xeon).", "searches for saddles and their ends with a learned potential, and not DFT, 3 runs (122 atoms): 44 to 367 s each on one shared H100.", "single points of a molecule or a capped cluster in HSE06-D3(BJ), ωB97M-V, r²SCAN+rVV10, in a triple-zeta basis, in PySCF, 9 runs (2 to 19 atoms): 7 to 144 s each on 8 vCPUs (Intel Xeon).", "CCSD(T) of a molecule or a capped cluster in a triple-zeta basis, with MP2 in a quadruple-zeta one, in PySCF, 7 runs (15 to 19 atoms): 286 to 631 s each on 16 vCPUs (AMD EPYC, Intel Xeon).", "CCSD(T) of a molecule or a capped cluster in a triple-zeta basis, with MP2 in a quadruple-zeta one, in PySCF, 2 runs (2 to 4 atoms): 6 to 7 s each on 8 vCPUs (Intel Xeon)."]}